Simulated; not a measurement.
{"formula": "FeNi5Ir6", "space_group": "Immm", "property": "magnetic ground state among collinear orders", "method": {"name": "r²SCAN", "program": "dft", "known_error": "On metals of V to Ni other than oxides and halides in our tests, it told rightly whether a magnet has a net moment or is an antiferromagnet in 82 of 96, made strong magnets' net moments 14% too large on average, and gave moments to 13 of 22 that have no magnetic order. Its competing phases and elements may have used any of our builds. Put on one zero, their energies agreed within 0.13 meV per atom in nine of ten, but about one magnetic run in fifty ended in another state."}, "notes": ["The moments are spins alone, and a site's is that within a sphere whose radius is about 0.4 of its atom's shortest bond.", "A label such as Ni1 counts that element's sites, in the structure's order.", "The values with spin–orbit coupling rest on a further run, with no atom moved and the spins started along c. All the others leave it out.", "The polarisation is averaged over about 0.1 eV.", "Moments that are too large can reverse the polarisation's sign, as they do in iron.", "r²SCAN puts the magnetic metals Cr, Fe and Co too low in energy beside many of their compounds, so one that has been made can seem unstable, most of all where that element is among its competing phases.", "In our tests r²SCAN made most magnetic metals' net moments too large, a few by over half. A weak moment can be several times too large, and even a large one may not be real."], "caution": "Some of these results are doubtful; see the notes after them.", "values": {"magnetic_order": "ferrimagnetic", "kind_of_order_is_decided_in_this_method": true, "net_moment_μB_per_formula_unit": 1.75, "magnetisation_T": 0.13, "site_moments_μB": {"Fe": 3.06, "Ni1": -0.8, "Ni2": 0.45, "Ni3": -0.54, "Ir2": -0.05}, "spin_polarisation_at_fermi_level_percent": 6, "with_spin_orbit": {"sizes_of_spin_moments_μB": {"Fe": 3.04, "Ni": {"from": 0.36, "to": 0.71}}, "net_spin_moment_μB_per_formula_unit": 1.95}, "without_it_on_the_same_k_points": {"sizes_of_spin_moments_μB": {"Fe": 3.07, "Ni": {"from": 0.47, "to": 0.79}}, "net_spin_moment_μB_per_formula_unit": 1.9}, "list_of_orders": [{"order": "parallel spins on Fe with Ni1 and Ni3 opposed", "energy_meV_per_magnetic_atom": 0}, {"order": "spins opposed in all of the Fe–Fe pairs at 3.77 Å, half at 6.93 Å and none at 7.07 Å", "energy_meV_per_magnetic_atom": 8.0}, {"order": "spins opposed in none of the Fe–Fe pairs at 3.77 Å, all at 6.93 Å and none at 7.07 Å", "energy_meV_per_magnetic_atom": 8.1}, {"order": "spins opposed in none of the Fe–Fe pairs at 3.77 Å, half at 6.93 Å and none at 7.07 Å", "energy_meV_per_magnetic_atom": 14.5}]}, "structure": {"cell": {"a": 3.771, "b": 7.08, "c": 11.307}, "sites": [["Fe", "2a", 0, 0, 0], ["Ni", "2d", 0.5, 0, 0.5], ["Ni", "4i", 0, 0, 0.3337], ["Ni", "4j", 0.5, 0, 0.1662], ["Ir", "4h", 0, 0.2485, 0.5], ["Ir", "8l", 0, 0.2503, 0.1676]], "relaxed_in": "r²SCAN", "starting_structure": "a calculated one from the Alexandria database"}, "ground_state": {"method": "r²SCAN", "program": "dft", "energy_above_hull_meV_per_atom": 63}, "notes_on_the_results": {"notes": ["By their coarse meshes of k-points, the list's energies can be several meV off.", "Spins are opposed in all of the Fe–Ni3 pairs at 2.66 Å and in all of the Fe–Ni1 pairs at 3.54 Å.", "This is the lowest state found from eight collinear starts. The list's distances and energies, per magnetic atom, are from rougher runs with fewer k-points, on the structure relaxed from parallel spins. With the two compared states relaxed and with the full k-points, the best other state whose large spins aren't parallel lies 9.1 meV per magnetic atom higher. The list leaves out further states, from +35 up. The atoms that count as magnetic here are all of the Fe and 3/5 of the Ni."]}}